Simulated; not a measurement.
{"formula": "InGaP2", "space_group": "I-42d", "property": "point defect", "of": {"defect": "interstitial H"}, "method": {"name": "DD-RSH-CAM supercell at one k-point, with the atoms held where r²SCAN left them after a search in PBEsol, and corrected for its size", "program": "VASP 6.6.1, with our DFT code for the band gap and the permittivities, and pydefect 0.10.1 for the correction", "known_error": "Hydrogen's levels were 0.13 eV from measured ones on average in eight semiconductors."}, "notes": ["Charges from +1 to −1 were calculated, in a supercell of 48 atoms whose images lie 10.6 Å apart. There, at one mean-value k-point, away from Γ, VASP relaxed ten defect structures with PBEsol, and then, with r²SCAN, the best at each charge that the defect held. A relaxation stops, often at its first step in the second functional, once it is predicted to gain under 4 meV more in the first or 8 meV in the second, and that gain is counted. One that runs out of steps may have up to 50 meV left. The size correction (after Kumagai and Oba) uses a static permittivity of 12.1 to 12.2 by axis.", "VASP then ran DD-RSH-CAM on four of the defect's structures and on the perfect cell, with the atoms held. Those are the states that were stable in r²SCAN or might become so, and the hybrid hasn't tested any other charge. The valence-band top is the perfect cell's highest level, moved by r²SCAN's step from its k-point to the true top, and the gap of 2.0 eV is DD-RSH-CAM's by our DFT code. DD-RSH-CAM's share of exact exchange falls from 100% at short range to 10% at long range, which is the inverse of the crystal's electronic permittivity, and is half way between at 0.4 Å.", "Only its likeliest places were calculated, so a lower one may have been missed. Only the nearest neighbours are listed, so longer bonds may be left out.", "The remaining notes are on the crystal's structure and ground state.", "The gap in r²SCAN is typically 20 to 30% too narrow, by our tests."], "caution": "The crystal's structure or ground state is in some doubt; see the notes after the results.", "structure": {"cell": {"a": 5.69, "c": 11.279}, "sites": [["In", "4a", 0, 0, 0], ["Ga", "4b", 0, 0, 0.5], ["P", "8d", 0.2771, 0.25, 0.125]], "relaxed_in": "r²SCAN", "starting_structure": "a calculated one from the Alexandria database"}, "values": {"host_band_gap_eV": 2.03, "stable_charges": [1, -1], "transition_levels": [{"charges": "+1/-1", "above_valence_band_eV": 1.39, "below_conduction_band_eV": 0.64}]}, "ground_state": {"method": "r²SCAN", "program": "our DFT code", "energy_above_hull_meV_per_atom": 12, "magnetic_order": "none"}, "notes_on_the_results": {"notes": ["As the Fermi level rises through the gap, the defect's charge goes from +1 to −1. (+1/−1) lies 1.39 eV above the valence-band top and 0.64 eV below the conduction-band bottom. It takes more than one electron at once (negative U), and there the charge 0 lies 0.51 eV higher.", "Counting from the valence-band top, the study from r²SCAN's energies, in HSE06's gap of 2.0 eV, has (+1/−1) at 1.29 eV. That puts (+1/−1) 0.67 eV below HSE06's conduction-band bottom.", "At a charge of +1, it has 1 P at 1.41 Å. At a charge of −1, it has 1 Ga at 1.82 Å and 2 In at 2.32 Å.", "The remaining notes are on the crystal's structure and ground state.", "Learned potentials relaxed some other structures of this formula and put them higher, and DFT didn't calculate them, so one may still be lower."]}, "run_times": {"this_property": ["Our DFT code, r²SCAN DFPT permittivity and Born charges with their ground state (8 atoms, 75 k-points, 8×8×8 k-mesh for the density and further k-points of its own for the field's response): 63 s on 4 vCPUs (AMD EPYC).", "Our DFT code, RPA@r²SCAN dielectric matrix at one q-point with its ground state (8 atoms, 4 k-points, 762 empty bands, 150 eV screening cutoff): 12 s on 16 vCPUs (AMD EPYC).", "Our DFT code, DD-RSH-CAM single point (8 atoms, 75 k-points): 27 s on 16 vCPUs (AMD EPYC).", "Our DFT code, DD-RSH-CAM's screened stand-in single point with band energies (8 atoms, 75 k-points, bands at 3 k-points): 58 s on 16 vCPUs (AMD EPYC).", "Our DFT code, r²SCAN single point (8 atoms, 75 k-points): 7 s on 4 vCPUs (AMD EPYC).", "Our DFT code, HSE06 single point with band energies (8 atoms, 75 k-points, bands at 3 k-points): 41 s on 16 vCPUs (Intel Xeon).", "Our DFT code, r²SCAN single point with band energies (8 atoms, 5×5×5 k-mesh, bands at 4 k-points): 5 s on 4 vCPUs (AMD EPYC).", "Our DFT code, r²SCAN DFPT Γ-point phonons, permittivity and Born charges with their ground state (8 atoms, 75 k-points, 8×8×8 k-mesh for the density and further k-points of its own for the field's response): 34 s on 16 vCPUs (AMD EPYC).", "pydefect, finite-size charge corrections, 16 runs: 2 to 3 s each on 4 vCPUs, summing to 34 s.", "Its runs, timed or not, include those on the perfect crystal, and the semilocal search for the defect's structures."]}}